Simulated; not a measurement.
{"formula": "SrHf(BO3)2", "space_group": "R-3", "property": "electric field gradients and quadrupole couplings", "method": {"name": "r²SCAN", "program": "dft", "known_error": "In our tests on 74 crystals, 83 quadrupole couplings of various elements lay typically 10% from the measured ones, and within 25% four times in five, though small ones can be far off."}, "notes": ["The gradients are for atoms at rest. Vzz is the tensor's principal value of largest size. A coupling is the size of eQVzz/h, for the isotope's tabulated quadrupole moment Q (Stone, IAEA, INDC(NDS)-0833, 2021).", "Spin–orbit coupling is left out, which can move the gradients at and beside Hf. In our tests it moved some heavy elements' by next to nothing, and Bi's in Bi₂Se₃ by over half.", "The remaining notes are on the crystal's structure and ground state.", "The gap in r²SCAN is typically 20 to 30% too narrow, by our tests."], "caution": "Some of these results are doubtful; see the notes after them.", "structure": {"cell": {"a": 5.033, "c": 16.597}, "sites": [["Sr", "3a", 0, 0, 0], ["Hf", "3b", 0, 0, 0.5], ["B", "6c", 0, 0, 0.2395], ["O", "18f", 0.0361, 0.4272, 0.9075]], "relaxed_in": "r²SCAN", "starting_structure": "a calculated one, made by putting other elements into a structure from the Materials Project or the Crystallography Open Database and relaxing it with the learned potential PET-OMat"}, "values": {"sites": {"Sr": {"Vzz_1e21_V_per_m2": -1.93, "asymmetry": 0.0, "isotope": "87Sr", "quadrupole_coupling_size_MHz": 14.2, "highest_NQR_line_MHz": 2.37}, "Hf": {"Vzz_1e21_V_per_m2": -4.34, "asymmetry": 0.0, "isotope": "177Hf", "quadrupole_coupling_size_MHz": 353, "highest_NQR_line_MHz": 75.7}, "B": {"Vzz_1e21_V_per_m2": 2.74, "asymmetry": 0.0, "Vzz_axis": "along c", "isotope": "11B", "quadrupole_coupling_size_MHz": 2.69, "highest_NQR_line_MHz": 1.34}, "O": {"Vzz_1e21_V_per_m2": -5.58, "asymmetry": 0.98, "isotope": "17O", "quadrupole_coupling_size_MHz": 3.46, "highest_NQR_line_MHz": 0.918}}}, "ground_state": {"method": "r²SCAN", "program": "dft", "energy_above_hull_meV_per_atom": 0, "magnetic_order": "none"}, "notes_on_the_results": {"notes": ["By Löwdin's projections, B's p orbital along the axis of Vzz holds 0.51 electrons, and the two across it 0.64 each on average. These counts move charge from anions to cations, so they compare only between sites with like neighbours, and to about 0.03 electron. In our tests an imbalance of under 0.2 electron followed the gradient poorly.", "Where the asymmetry is near 1, Vzz's sign and axis say little."]}, "run_times": {"this_property": ["r²SCAN single point with electric field gradients (10 atoms, 320 k-points): 10 s on 4 vCPUs (AMD EPYC).", "r²SCAN single point (10 atoms, 320 k-points): 13 s on 4 vCPUs (Intel Xeon).", "Together these used 92 vCPU-seconds."]}}